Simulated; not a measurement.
{"formula": "CrCoIr2", "space_group": "Cmcm", "property": "electric field gradients and quadrupole couplings", "method": {"name": "r²SCAN", "program": "dft", "known_error": "These runs use the DFT code's usual PAW data, as the ground state did."}, "notes": ["The gradients are for atoms at rest. Vzz is the tensor's principal value of largest size. A coupling is the size of eQVzz/h, for the isotope's tabulated quadrupole moment Q (Stone, IAEA, INDC(NDS)-0833, 2021).", "Spin–orbit coupling is left out, which can move the gradients at and beside Ir. In our tests it moved some heavy elements' by next to nothing, and Bi's in Bi₂Se₃ by over half.", "The gradients are those of the magnetic state, whose order, uneven filling of the orbitals or slight distortion can give a site a gradient or an asymmetry that the structure's symmetry forbids. Where it makes a site's atoms differ, the largest is given. An NQR line leaves out the hyperfine field of that order, which would split it.", "The remaining notes are on the crystal's structure and ground state.", "r²SCAN puts the magnetic metals Cr, Fe and Co too low in energy beside many of their compounds, so one that has been made can seem unstable, most of all where that element is among its competing phases.", "r²SCAN can give a metal moments that are too large, or that the real one lacks, and can choose the wrong order."], "caution": "Some of these results are doubtful; see the notes after them.", "values": {"sites": {"Cr": {"Vzz_1e21_V_per_m2": -0.75, "asymmetry": 0.81, "isotope": "53Cr", "quadrupole_coupling_size_MHz": 2.71, "highest_NQR_line_MHz": 1.49}, "Co": {"Vzz_1e21_V_per_m2": 1.33, "asymmetry": 0.27, "isotope": "59Co", "quadrupole_coupling_size_MHz": 13.5, "highest_NQR_line_MHz": 2.86}, "Ir": {"Vzz_1e21_V_per_m2": 7.91, "asymmetry": 0.67, "Vzz_axis": "at 70° to its shortest bond (to Co)", "isotope": "191Ir", "quadrupole_coupling_size_MHz": 156, "highest_NQR_line_MHz": 83.7}}}, "structure": {"cell": {"a": 5.457, "b": 9.062, "c": 4.238}, "sites": [["Cr", "4c", 0, 0.1609, 0.25], ["Co", "4c", 0, 0.6651, 0.25], ["Ir", "8g", 0.2455, 0.4087, 0.25]], "relaxed_in": "r²SCAN", "starting_structure": "a calculated one from the Open Quantum Materials Database"}, "ground_state": {"method": "r²SCAN", "program": "dft", "energy_above_hull_meV_per_atom": 49, "magnetic_order": "ferrimagnetic"}, "notes_on_the_results": {"notes": ["By Löwdin's projections in the DFT code, Ir's d orbitals hold 7.98 electrons, and dxy + dx²−y² − (dxz + dyz)/2 − dz² is −0.04, with z along the axis of Vzz. These counts move charge from anions to cations, so they compare only between sites with like neighbours, and to about 0.03 electron. A positive imbalance makes Vzz more positive, but uneven p orbitals, which aren't counted, often outweigh it.", "The gradient at Ir is less sure than the known error says.", "At Cr and Co, a coarser mesh of k-points may change the gradient by up to a quarter, or by 0.04 × 10²¹ V/m² where it is small.", "Where the asymmetry is near 1, Vzz's sign and axis say little."]}, "run_times": {"this_property": ["r²SCAN single point with electric field gradients (8 atoms, 4,096 k-points, spin-polarised): 1.7 min on 16 vCPUs (Intel Xeon).", "r²SCAN single point with electric field gradients on a coarser k-mesh as a check (8 atoms, 1,872 k-points, spin-polarised): 36 s on 16 vCPUs (Intel Xeon).", "r²SCAN single point (8 atoms, 864 k-points, spin-polarised): 48 s on 16 vCPUs (AMD EPYC).", "Together these used 50 vCPU-minutes."]}}